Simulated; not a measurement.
{"formula": "Y5Bi4Te", "space_group": "Immm", "property": "orbital make-up of the electronic states", "method": {"name": "r²SCAN+rVV10, with Löwdin's projections of the states", "program": "our DFT code", "known_error": "In our tests on 61 crystals, our DFT code and VASP agreed within 0.05 eV on a centre and 1 point on a share nine times in ten, but another choice of orbitals often changes a share by 10 to 60% of itself, and typically moves a centre by 0.1 eV, or by 0.3 for an early metal's d and 0.7 for a metal's p."}, "notes": ["Our DFT code projects the states on free atoms' orbitals, made orthogonal by Löwdin's method, and our own script averages over energy, so counts and shares are approximate.", "A shell's centre is the mean energy of the middle 80% of its filled states, over all its element's atoms, and its marks are the means around their 10% and 90% points. Its count includes its share of the bonds, so a formally empty shell has one too.", "Energies are from the Fermi level, and states are counted down to −17 eV. A shell may have gaps between its marks, so its centre is a mean and needn't be a level. Weight in a distant band can pull a mark far out, and the centre too.", "Densities of states are of both spins, and are converged to about 5%, except beside narrow peaks and in dips. Those at the Fermi level are averaged over about 0.1 eV, so beside a steep edge they take in its tail.", "The rest of the states lies in shells that aren't named, such as most elements' outer s, or in no orbital, as between the atoms. Most metals' empty p shells aren't projected on, so their neighbours' counts and shares take in part of that weight.", "The d shell of Y is wide enough to take in part of the neighbours' states, so its weight in the filled states and at the Fermi level can be too high.", "These states are calculated without spin–orbit coupling, which would split Bi 6p and Te 5p."], "structure": {"cell": {"a": 4.433, "b": 6.266, "c": 22.128}, "sites": [["Y", "2a", 0, 0, 0], ["Y", "4i", 0, 0, 0.1998], ["Y", "4i", 0, 0, 0.3981], ["Bi", "4j", 0.5, 0, 0.0992], ["Bi", "4j", 0.5, 0, 0.3003], ["Te", "2d", 0.5, 0, 0.5]], "relaxed_in": "r²SCAN+rVV10", "starting_structure": "a calculated one from the Alexandria database"}, "values": {"filled_shells": {"Y 4d": {"electrons_per_atom": 2.0, "centre_eV": null, "lower_mark_eV": null, "upper_mark_eV": -1.0}, "Bi 6s": {"electrons_per_atom": 1.6, "centre_eV": -11.3, "lower_mark_eV": -11.7, "upper_mark_eV": -10.9}, "Bi 6p": {"electrons_per_atom": 3.9, "centre_eV": -2.76, "lower_mark_eV": -4.2, "upper_mark_eV": -1.7}, "Te 5s": {"electrons_per_atom": 1.7, "centre_eV": -12.68, "lower_mark_eV": -12.9, "upper_mark_eV": -12.2}, "Te 5p": {"electrons_per_atom": 4.6, "centre_eV": -4.38, "lower_mark_eV": -5.2, "upper_mark_eV": -2.9}}, "states_at_the_fermi_level_per_eV_per_atom": 0.23, "mean_states_per_eV_per_atom_in_ranges_from_the_fermi_level": {"−1.5 to 0 eV": 0.15, "−0.3 to 0 eV": 0.19, "0 to 0.3 eV": 0.28, "0 to 1.5 eV": 0.6}, "shares_at_the_fermi_level_percent": {"Y 4d": 80, "Bi 6p": 13, "Te 5p": 2, "the rest": 5}, "states_at_the_fermi_level_per_eV_per_atom_of_its_element": {"Y 4d": 0.38, "Bi 6s": 0.002, "Bi 6p": 0.074, "Te 5s": 0.002, "Te 5p": 0.039}}, "ground_state": {"method": "r²SCAN+rVV10", "program": "our DFT code", "energy_above_hull_meV_per_atom": 4, "magnetic_order": "none"}, "notes_on_the_results": {"notes": ["Part of Y 4d lies far down, among the s bands, which pull its lower mark down to −8.6 eV, and can pull its centre too, which comes out at −2.97 eV, so neither is given as a value.", "Within 1.5 eV of the Fermi level the density of states, per eV and atom and averaged over about 0.1 eV, is highest (1.08) at the upper end of that range. Within 1.5 eV of the Fermi level it is lowest (0.087) at −0.85 eV."]}, "run_times": {"this_property": ["Our DFT code, r²SCAN+rVV10 single point with density of states (10 atoms, 8×8×8 k-mesh, 15×15×15 k-mesh for the density of states): 79 s on 16 vCPUs (AMD EPYC)."]}}